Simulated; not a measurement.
{"formula": "Bi6TiO8(PO4)2", "space_group": "C2", "property": "effective masses", "method": {"name": "r²SCAN without spin–orbit coupling or phonons, as the bare bands' conductivity masses, averaged over each edge's carriers at 300 K", "program": "The DFT code and BoltzTraP2 26.3.1"}, "notes": ["A carrier's mass is the harmonic mean over directions.", "The distance to the next band is the least at one k-point, among the states within 0.1 eV of the edge.", "Spin–orbit coupling on its heavy atoms can change the masses markedly.", "Values are capped at 50 mₑ. A heavier mass is only rough, and the interpolation's noise can make it far too light.", "Coordinates of k are in the reciprocal axes of the conventional cell."], "caution": "Some of these results are doubtful; see the notes after them.", "structure": {"cell": {"a": 15.32, "b": 5.401, "c": 11.311, "beta": 132.47}, "sites": [["Bi", "4c", 0.0108, 0, 0.6779], ["Bi", "4c", 0.161, 0.4523, 0.9857], ["Bi", "4c", 0.1615, 0.4982, 0.6524], ["Ti", "2a", 0, 0.0185, 0], ["P", "4c", 0.1421, 0.5344, 0.2712], ["O", "2b", 0, 0.254, 0.5], ["O", "2b", 0, 0.7428, 0.5], ["O", "4c", 0.0671, 0.5187, 0.3156], ["O", "4c", 0.0878, 0.0715, 0.9439], ["O", "4c", 0.1017, 0.7726, 0.1633], ["O", "4c", 0.1143, 0.3101, 0.1638], ["O", "4c", 0.1681, 0.2652, 0.8178], ["O", "4c", 0.1725, 0.7612, 0.8224], ["O", "4c", 0.2253, 0.0567, 0.5912]], "relaxed_in": "r²SCAN", "starting_structure": "a calculated one from the Materials Project"}, "values": {"electron_mass_mₑ": 3.3, "electron_masses_by_direction_mₑ": {"along b": 1.1, "at 12° from a": "over 50", "at 12° from the normal to the ab plane": "over 50"}, "electron_density_of_states_mass_mₑ": 6.3, "effective_density_of_conduction_states_at_300_K_per_cm3": 3.9e+20, "conduction_bottom_at": "zone-boundary point k = (1, 0, 0)", "distance_to_the_next_conduction_band_eV": 0.33, "hole_mass_mₑ": 5.6, "hole_masses_by_direction_mₑ": {"at 14° from the normal to the ab plane": 3.3, "along b": 5.9, "at 14° from a": 16}, "hole_density_of_states_mass_mₑ": 12, "effective_density_of_valence_states_at_300_K_per_cm3": 1e+21, "valence_top_at": "near k = (0, 0.2, 0)", "distance_to_the_next_valence_band_eV": 0.01}, "ground_state": {"method": "r²SCAN", "program": "dft", "energy_above_hull_meV_per_atom": 0, "magnetic_order": "none"}, "notes_on_the_results": {"notes": ["Electrons, whose edge lies at the zone-boundary point k = (1, 0, 0): 1.14 mₑ along b, 71 at 12° from a and 160 at 12° from the normal to the ab plane, with a harmonic mean of 3.33. Their density-of-states mass, with all bands and valleys, is 6.26 mₑ. At the edge's own wavevector, the next band lies 0.60 eV higher. Among the states within 0.1 eV of the edge, that vertical distance falls to about 0.33 eV.", "The remaining notes are on the crystal's structure and ground state.", "Without spin–orbit coupling, a wide gap in r²SCAN of an oxide of Bi is typically within about 10% of the measured edge of absorption."], "on_the_method": {"known_error": "We have no test on bands as narrow as its electrons' and holes', whose masses depend strongly on the functional, and whose real carriers often hop as small polarons."}}, "run_times": {"this_property": ["r²SCAN single point with band energies, 5 runs (25 atoms, 24 k-points): from 20 s (bands at 50 k-points) to 71 s (bands at 320 k-points) on 16 vCPUs (AMD EPYC), summing to 4.2 min.", "r²SCAN single point with band energies (25 atoms, 24 k-points, bands at 1 k-point): 23 s on 4 vCPUs (AMD EPYC).", "BoltzTraP2, band interpolation and Boltzmann transport (25 atoms, 6 bands, 559 irreducible k-points): 7 s on 4 vCPUs (AMD EPYC).", "Together these used 69 vCPU-minutes."]}}